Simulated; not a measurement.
{"formula": "Y2Pt4Zn3Al", "space_group": "P-4m2", "property": "Bader charges", "method": {"name": "r²SCAN, with Bader's analysis of the density", "program": "our DFT code", "known_error": "In our tests on over 100 crystals, our DFT code's and VASP's mean charges of an element differed by 0.01 e in the median, and by about 0.3 e at most, in perchlorates, where our DFT code's match a calculation with all the electrons."}, "notes": ["Sites are numbered by element in the order of the structure's list, and are given only where an element's atoms differ by 0.05 e or more.", "A Bader charge is not an oxidation state: in a salt it's usually smaller, and in an alloy it also counts how the atoms share the space.", "Our own script averages the atoms' charges, and gives any maximum of the density on a bond between two like atoms of a non-metal or metalloid to those atoms.", "Electrons between the atoms, as in an electride, count as an atom's unless the density has a maximum there.", "The values leave out spin–orbit coupling."], "values": {"mean_charges_e": {"Y": 1.87, "Pt": -1.58, "Zn": 0.24, "Al": 1.87}, "charges_of_unlike_sites_e": {"Pt1": -0.93, "Pt2": -0.93, "Pt3": -2.24, "Zn1": 0.33, "Zn2": 0.19}, "mean_basin_volumes_Å3": {"Y": 15.5, "Pt": 25.7, "Zn": 13.2, "Al": 7.3}}, "structure": {"cell": {"a": 4.082, "c": 10.834}, "sites": [["Y", "2g", 0, 0.5, 0.2389], ["Pt", "1a", 0, 0, 0], ["Pt", "1b", 0.5, 0.5, 0], ["Pt", "2g", 0, 0.5, 0.6383], ["Zn", "1c", 0.5, 0.5, 0.5], ["Zn", "2g", 0, 0.5, 0.8651], ["Al", "1d", 0, 0, 0.5]], "relaxed_in": "r²SCAN", "starting_structure": "a calculated one from the Alexandria database"}, "ground_state": {"method": "r²SCAN", "program": "our DFT code", "energy_above_hull_meV_per_atom": 72, "magnetic_order": "none"}, "run_times": {"this_property": ["Our DFT code, r²SCAN single point with Bader charges (10 atoms, 486 k-points): 53 s on 4 vCPUs (Intel Xeon)."]}}